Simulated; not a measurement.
{"material": "amorphous HfSiO₄", "defect": "holes trapped by the film itself, singly and as a closed-shell pair", "method": "These results are calculated by density functional theory, in the hybrid HSE06 unless a key names another functional. The film is modelled by 6 periodic cells, with no surface, which were chosen from 8 for a low energy, a wide gap and few dangling bonds. First the learned potential PET-MAD-S 1.6 quenched them from the melt at about 70 K/ps, with springs to keep hot anions from pairing. r²SCAN then aged each by keeping whichever of over 100 local disturbances lowered it, and r²SCAN+rVV10 relaxed it to zero stress. Plain r²SCAN then relaxed its atoms once more. Each site is one cell, with the deepest trap that was found in it at each charge. A pair can lie elsewhere than a single carrier, or switch several bonds, so U needn't be one trap's. Our plane-wave PAW DFT code relaxed each charge at fixed volume and spin, first in r²SCAN (500 eV) from distorted starts and from the neighbouring charges' structures, and then in HSE06 (450 eV) from the best of those, at Γ. Spin–orbit coupling and zero-point motion are left out. Charged cells have Kumagai and Oba's correction, and vertical levels that of Gake et al., both in our own code, with the film's dielectric constants from perturbation theory in r²SCAN, at Γ in one to three of its cells.", "known_error": "In our tests, mostly on vacancies, H and main-group guests in oxides and nitrides, a site's thermodynamic level in HSE06 moved by 0.05 eV in VASP at the same structures (root mean square), by 0.2 in a cell four times as large, and by 0.2 with 60% more starts, which moved a mean of six sites by 0.1. Most hardly moved, and a few by 1 eV or more. Those starts moved HSE06's vertical levels by 0.4 eV, and formation energies in both HSE06 and r²SCAN by 0.2, apart from two sites in Si₃N₄. Where we compared them, HSE06's gaps of such cells lay from about 1.5 eV under measured ones (SiO₂ and AlN) to about 1 over (Nb₂O₅), so whether a level near an edge is in a real film's gap isn't settled.", "check_against_measurements": "In HSE06, eleven vertical levels in amorphous oxides were 0.9 eV from measured absorption, photoemission and detrapping energies (root mean square), which misses our bar of 0.6, though an absorption also has the attraction that these leave out. The error in a change was 1.2 eV, against 2.1 for predicting none. HSE06's thermodynamic levels in two silicate glasses failed against redox potentials in melts: under 80% of pairs were in order, and changes were worse than predicting none. A melt compensates each charge and these cells don't, and the errors follow the defect's charge, by about 1 eV for each unit.", "definitions": "A level is the Fermi level at which two relaxed charges are equal in energy, whatever barrier lies between them. A vertical level keeps the atoms of its first charge, and has no attraction between electron and hole. Each method's edges are its own highest filled and lowest empty levels of the same cell with nothing added. They can be tail states, and they and the film's own traps can lie on the miscoordinated atoms that a fast quench leaves. U is the level at which a charge gains an electron less that at which it loses one. A carrier counts as spread if under about half of it lies in a sphere of 15 atoms' volume. So small a cell can't hold a shallow, hydrogen-like state. A state with no unpaired electron is spin-restricted. Each method has its own state of each charge, which is the lowest that it found, except that one with a spread carrier has to be 0.7 eV lower to count. Charges that weren't tried can be lower, as the film itself can trap further carriers. A bond is any contact within 0.45 Å of the covalent radii's sum that no third atom bridges at over 80°. An atom's spin or share is that in its Voronoi cell.", "charges_tried": ["+2", "+1", "0"], "site": "4 of 6", "the_host_cells_atoms_by_number_of_bonds_in_r2scan": {"Hf": {"5": 4, "6": 9, "7": 5}, "O": {"2": 37, "3": 33, "4": 2}, "Si": {"4": 18}}, "structure_before_relaxing_made_from_the_r2scan_host": {"lattice_angstrom": [[11.671, 0.136, -0.065], [0.136, 11.793, 0.113], [-0.066, 0.114, 11.023]], "positions_angstrom": {"Hf1": [11.41, 11.2, 8.56], "Hf2": [4.65, 9.94, 5.41], "Hf3": [6.62, 8.73, 2.95], "Hf4": [5.67, 0.86, 3.98], "Hf5": [9.27, 8.8, 1.05], "Hf6": [10.23, 3.2, 1.16], "Hf7": [3.83, 8.27, 1.97], "Hf8": [5.29, 6.45, 5.55], "Hf9": [5.61, 5.52, 9.22], "Hf10": [6.31, 8.98, 8.08], "Hf11": [10.28, 2.3, 8.36], "Hf12": [6.39, 11.01, 0.47], "Hf13": [8.24, 10.66, 5.15], "Hf14": [5.71, 2.35, 0.66], "Hf15": [7.97, 11.83, 8.65], "Hf16": [9.15, 7.39, 5.7], "Hf17": [7.79, 4.68, 6.71], "Hf18": [9.25, 2.15, 4.93], "O19": [7.54, 10.64, 6.95], "O20": [0.67, 1.09, 8.43], "O21": [11.48, 3.58, 7.49], "O22": [1.17, 6.86, 9.68], "O23": [1.81, 2.32, 6.34], "O24": [0.93, 4.69, 5.54], "O25": [10.71, 7.82, 8.32], "O26": [3.38, 10.98, 4.02], "O27": [9.76, 3.53, 10.1], "O28": [8.96, 8.13, 10.3], "O29": [9.8, 1.26, 1.34], "O30": [9.29, 5.88, 3.7], "O31": [0.27, 10.84, 6.74], "O32": [4.72, 10.29, 7.57], "O33": [9.98, 5.2, 1.3], "O34": [6.14, 0.87, 2.03], "O35": [3.28, 0.73, 7.89], "O36": [2.2, 9.01, 2.75], "O37": [5.1, 0.8, 10.74], "O38": [0.75, 9.47, 9.25], "O39": [7.55, 3.04, 0.27], "O40": [1.28, 7.79, 7.23], "O41": [2.63, 3.85, 2.88], "O42": [7.49, 4.55, 8.91], "O43": [5.82, 8.44, 6.19], "O44": [0.48, 3.04, 1.47], "O45": [7.77, 3.82, 4.8], "O46": [8.24, 8.19, 7.69], "O47": [6.71, 10.28, 9.63], "O48": [8.19, 11.91, 10.83], "O49": [2.85, 3.02, 0.34], "O50": [10.01, 11.86, 4.85], "O51": [3.21, 7.4, 0.32], "O52": [4.95, 3.49, 9.88], "O53": [6.02, 0.78, 8.04], "O54": [11.15, 2.63, 5.03], "O55": [9.58, 10.19, 8.83], "O56": [1.72, 5.28, 0.78], "O57": [2.62, 9.2, 5.48], "O58": [9.0, 2.96, 6.75], "O59": [11.02, 7.04, 5.2], "O60": [4.76, 8.36, 3.94], "O61": [8.16, 2.05, 8.95], "O62": [5.77, 5.23, 7.15], "O63": [3.35, 5.34, 9.81], "O64": [4.64, 2.51, 4.15], "O65": [10.49, 0.72, 9.95], "O66": [5.55, 7.44, 8.97], "O67": [5.17, 9.63, 1.46], "O68": [9.67, 0.57, 7.51], "O69": [6.45, 5.68, 0.0], "O70": [5.45, 6.95, 2.13], "O71": [7.2, 4.95, 2.42], "O72": [1.85, 6.92, 4.72], "O73": [10.32, 10.45, 0.78], "O74": [4.59, 5.15, 4.21], "O75": [0.56, 10.4, 4.23], "O76": [7.75, 9.99, 1.79], "O77": [9.26, 3.27, 3.03], "O78": [0.17, 5.55, 3.18], "O79": [9.28, 5.81, 6.89], "O80": [6.27, 10.54, 4.17], "O81": [7.31, 6.32, 5.37], "O82": [7.77, 7.42, 1.72], "O83": [2.49, 3.04, 8.75], "O84": [10.49, 7.73, 2.14], "O85": [10.0, 9.55, 5.61], "O86": [8.04, 8.71, 4.37], "O87": [7.51, 0.94, 4.7], "O88": [4.97, 3.69, 1.9], "O89": [4.8, 0.22, 5.76], "O90": [3.67, 6.99, 6.59], "Si91": [9.37, 8.56, 8.81], "Si92": [6.72, 6.18, 1.47], "Si93": [3.33, 3.66, 9.94], "Si94": [0.61, 7.98, 8.66], "Si95": [10.43, 6.18, 2.49], "Si96": [9.82, 11.92, 0.34], "Si97": [11.12, 10.73, 5.34], "Si98": [4.7, 0.16, 7.4], "Si99": [4.22, 3.85, 3.33], "Si100": [2.11, 9.98, 4.02], "Si101": [0.49, 3.26, 6.1], "Si102": [2.05, 1.76, 7.84], "Si103": [0.53, 5.99, 4.7], "Si104": [2.3, 6.34, 10.68], "Si105": [8.12, 3.38, 9.85], "Si106": [1.89, 3.8, 1.45], "Si107": [8.33, 4.56, 3.47], "Si108": [2.34, 7.66, 6.06]}}, "gap_in_hse06_ev": 5.93, "gap_in_r2scan_ev": 4.77, "levels": [{"charges": "+2/+1", "above_valence_edge_in_hse06_ev": 1.17, "below_conduction_edge_in_hse06_ev": 4.76, "above_valence_edge_in_r2scan_ev": 0.18}, {"charges": "+1/0", "above_valence_edge_in_hse06_ev": 0.91, "below_conduction_edge_in_hse06_ev": 5.03, "above_valence_edge_in_r2scan_ev": 0.21}, {"charges": "+2/0", "above_valence_edge_in_hse06_ev": 1.04, "below_conduction_edge_in_hse06_ev": 4.9, "above_valence_edge_in_r2scan_ev": 0.19}], "vertical_levels": [{"from_charge": "+2", "to_charge": "+1", "above_valence_edge_in_hse06_ev": 5.53, "below_conduction_edge_in_hse06_ev": 0.4}, {"from_charge": "+1", "to_charge": "0", "above_valence_edge_in_hse06_ev": 2.73, "below_conduction_edge_in_hse06_ev": 3.2}], "u_by_charge_in_hse06_ev": {"+1": -0.26}, "states_in_hse06": [{"charge": "+2", "unpaired_electrons": 0, "carriers": "bound", "lowest_of_the_charges_tried_at_fermi_levels": "below 1.04 eV", "correction_included_in_hse06_ev": 0.61, "new_bonds_between_anions": ["O37–O53 at 1.46 Å"], "trapped_pairs": [{"what": "two holes, in a new bond", "mainly_on": [{"atom": "O37", "bonds": "O at 1.46, Hf at 2.21, Hf at 2.40 Å"}, {"atom": "O53", "bonds": "O at 1.46, Si at 1.71, Hf at 2.55 Å"}]}], "other_minima": [{"uncorrected_energy_over_this_in_hse06_ev": 0.27, "unpaired_electrons": 0}], "unpaired_electrons_tried_in_either_method": [0], "starts": {"HSE06": 2, "r²SCAN": 12}, "largest_force_ev_per_angstrom": 0.034, "relaxed_positions_of_atoms_that_moved_over_0.15_angstrom": {"Hf2": [4.64, 9.76, 5.58], "Hf4": [5.34, 0.67, 3.98], "Hf14": [5.42, 2.4, 0.6], "Hf15": [8.2, 11.72, 8.81], "O19": [7.5, 10.83, 7.1], "O20": [0.55, 1.17, 8.53], "O26": [3.54, 11.19, 4.13], "O27": [9.6, 3.42, 10.16], "O32": [4.65, 10.18, 7.74], "O33": [10.16, 5.17, 1.3], "O34": [5.6, 0.71, 1.75], "O35": [3.07, 0.66, 7.95], "O36": [2.31, 9.33, 2.76], "O37": [5.21, 0.66, 10.11], "O39": [7.26, 2.93, 0.19], "O40": [1.44, 7.77, 7.3], "O43": [6.12, 8.56, 6.2], "O44": [0.6, 2.89, 1.39], "O47": [6.84, 10.2, 9.74], "O48": [8.14, 11.93, 10.99], "O49": [3.06, 2.98, 0.32], "O51": [3.18, 7.32, 0.47], "O52": [4.89, 3.47, 9.73], "O53": [5.62, 0.67, 8.71], "O54": [11.01, 2.7, 5.01], "O56": [1.72, 5.14, 0.69], "O57": [2.5, 9.43, 5.45], "O61": [8.02, 1.97, 8.91], "O65": [10.28, 0.65, 9.92], "O75": [0.6, 10.72, 4.21], "O87": [7.33, 0.88, 4.52], "O89": [4.91, 0.19, 6.03], "O90": [3.88, 7.63, 6.43], "Si98": [4.49, 0.03, 7.59], "Si100": [2.16, 10.29, 4.03], "Si105": [7.97, 3.29, 9.85], "Si108": [2.35, 7.87, 6.02]}}, {"charge": "+1", "unpaired_electrons": 1, "carriers": "bound", "correction_included_in_hse06_ev": 0.17, "atoms_with_most_spin": [{"atom": "O37", "spin": 0.77, "bonds": "Hf at 2.09, Hf at 2.11 Å"}, {"atom": "O34", "spin": 0.21, "bonds": "Hf at 2.10, Hf at 2.11, Hf at 2.29 Å"}], "other_minima": [{"uncorrected_energy_over_this_in_hse06_ev": 0.22, "unpaired_electrons": 1}, {"uncorrected_energy_over_this_in_hse06_ev": 0.5, "unpaired_electrons": 1}], "unpaired_electrons_tried_in_either_method": [1], "starts": {"HSE06": 6, "r²SCAN": 10}, "largest_force_ev_per_angstrom": 0.024, "relaxed_positions_of_atoms_that_moved_over_0.15_angstrom": {"Hf4": [5.52, 0.77, 3.95], "Hf14": [5.56, 2.48, 0.65], "O34": [5.86, 0.79, 1.87], "O36": [2.26, 9.17, 2.74], "O37": [4.93, 0.74, 10.84], "O44": [0.57, 2.93, 1.42], "O49": [3.02, 3.01, 0.36], "O53": [5.94, 0.71, 8.23], "O75": [0.61, 10.57, 4.22], "O87": [7.43, 0.92, 4.54], "O90": [3.73, 7.2, 6.55], "Si100": [2.16, 10.14, 4.01]}}, {"charge": "0", "unpaired_electrons": 0, "lowest_of_the_charges_tried_at_fermi_levels": "above 1.04 eV", "unpaired_electrons_tried_in_either_method": [0], "starts": {"HSE06": 2, "r²SCAN": 3}, "largest_force_ev_per_angstrom": 0.044}]}